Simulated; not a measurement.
{"material": "amorphous SiO₂/largely crystalline HfO₂ with an oxide layer of 50% Mg and 50% V, at 3.6×10¹⁴ cations/cm²", "family": "thinner and thicker dipole layers between amorphous silica and largely crystalline hafnia", "design": {"dopant": "V", "codopant": "Mg", "share": 50, "cations": 4}, "added_cations_1e14_per_cm2": {"Mg": 1.81, "V": 1.81}, "method": "Learned potentials made this structure. NEP89 quenched the two films, and PET-MAD relaxed them, and then, with every mass set to 25 u, melted the middle of the stack at 5000 K, held it at 3200 K for 4.5 ps, cooled it to 1400 K in 9 ps and then to 100 K, and relaxed it. r²SCAN at 500 eV (PAW, Γ point, dipole correction) then relaxed it for up to 12 steps, towards 0.12 eV/Å. Atoms tagged 0 stayed where the potentials put them, and those tagged 2 moved as one body. The undoped stacks' and crystalline oxides' values were calculated beforehand in the DFT code, with the same PAW files. A threshold shift is the vacuum step of a blank, which is the same stack with a layer of HfO₂, less this stack's. The blank's layer has as many cations as this one. What HSE06 adds to the blank is taken from a blank with eight. No cell was tested for whether bonds still join the silica to the hafnia.", "check_against_measurements": "At this dose the method failed its check. With La, Al and Y, mean shifts from the blank were 0.165 V off, where predicting no shift gives 0.166, though the three came out in the measured order. From the stack with no layer, which wasn't the check's zero, they were 0.05 V off. The measured values were interpolated or scaled from other doses, and the other elements and quantities are unchecked at this one. Measured with Mg alone, in other stacks: −0.2 V (Ritzenthaler et al., ICICDT 2015) and −0.5 V (Sato et al., VLSI Symposium 2008), both at unknown doses. No measured shift was compared for V.", "limits": "There is no silicon channel, gate metal or fixed charge, and the layer was put at the interface by hand. The potentials have no explicit long-range electrostatics. PET-MAD's energies favour large dipoles more than r²SCAN's do, so it probably exaggerates differences between layers. The slab's free faces can set its gap. The melt's height is fixed by an assumed volume for each oxide, which the added thickness mostly repeats.", "note": "This is one small glass. Its step scatters from glass to glass by 0.6 to 1.2 V, depending on the layer, so only the mean of many is a prediction. A state's shares are as the DFT code divides it among the atoms, and another division would give other shares.", "zero_of_the_shifts": "The blank only adds HfO₂ to HfO₂, which should shift nothing, yet its vacuum step lies 0.21 ± 0.05 V from that of the stack with no layer, for an unknown cause. So the zero of these shifts is unsure by about that much, and those from the blank were mostly more negative than the measured ones. This layer's mean shift is negative from the blank and positive from the stack with no layer, so the calculation doesn't show which way it moves a threshold.", "threshold_shift_of_all_cells_V": {"mean": -0.188, "standard_error": 0.069, "cells": 125, "mean_from_the_stack_with_no_layer": 0.022}, "r2SCAN": {"vacuum_step_hafnia_less_silica_eV": -1.604, "slab_gap_eV": 2.476, "highest_filled_state_shares": {"Si": 0.0, "O": 0.94, "Hf": 0.05, "V": 0.0, "Mg": 0.0}, "lowest_empty_state_shares": {"Si": 0.0, "O": 0.27, "Hf": 0.04, "V": 0.69, "Mg": 0.0}, "threshold_shift_V": 0.161, "largest_force_left_eV_per_angstrom": 0.102, "dopants": {"Mg": {"effective_coordination_number": 3.97, "oxygen_bond_angstrom": 2.045, "share_of_its_oxygens_on_Si": 0.3, "share_of_its_oxygens_on_Hf": 0.7}, "V": {"effective_coordination_number": 3.93, "oxygen_bond_angstrom": 1.726, "share_of_its_oxygens_on_Si": 0.12, "share_of_its_oxygens_on_Hf": 0.88}}, "Si_O_Si_bridges": 44, "oxygens_on_one_Si": 8, "O_O_bonds": 0}, "structure_from_the_learned_potentials": {"cell_angstrom": [10.5, 10.5, 28.0], "elements": "Si O O O O O O Si O Si O O Si O Si Si O O O O O O O Si O Si Si Si O Si O O Si O Si O O O Si Si O O O O O O Si Si O O O O O O Si Si O O O O O Si Si O O O O Si O Si O Si Hf O O Hf O O Hf Hf Hf O O Hf O O Hf O O O O O O Hf Hf O O Hf O O O O O O O O Hf O O Hf O O Hf Hf O O Hf O O O O O O Hf O Hf O O O Hf O O O Hf Hf Hf Hf O O O O O Hf Hf O O V Mg O O V Mg O O O", "tags": "11101010101011101001100101010110001111101001011000011100110100110100000121111222111222112121221211121112111222122122121122212111121221212121222211111111111", "positions_angstrom": [[9.851, 4.39, 13.272], [2.659, 10.386, 11.388], [3.093, 5.035, 15.822], [4.388, 4.452, 6.223], [2.096, 7.713, 11.566], [7.135, 4.186, 6.156], [1.627, 2.334, 11.888], [8.097, 5.47, 6.531], [0.467, 3.699, 14.229], [2.338, 1.19, 5.967], [6.375, 0.889, 9.965], [5.652, 2.505, 7.6], [5.548, 7.355, 9.797], [6.931, 6.512, 10.066], [9.836, 7.289, 13.679], [0.326, 8.301, 8.592], [8.108, 9.654, 11.028], [5.387, 7.601, 8.201], [7.51, 8.94, 7.134], [8.42, 3.703, 13.054], [5.933, 9.85, 15.266], [2.685, 3.723, 7.935], [7.8, 0.941, 7.724], [1.249, 3.748, 11.031], [9.202, 10.196, 5.579], [8.006, 2.987, 11.615], [0.176, 9.542, 5.91], [5.363, 2.733, 13.072], [9.549, 5.746, 5.83], [2.969, 1.481, 11.406], [9.404, 7.54, 12.134], [5.148, 8.707, 5.939], [6.307, 1.23, 8.372], [0.181, 9.492, 7.524], [1.734, 9.144, 10.946], [6.447, 2.65, 11.897], [9.591, 8.092, 9.584], [4.272, 6.65, 10.509], [7.362, 5.132, 9.292], [5.132, 10.328, 6.195], [9.465, 5.773, 14.002], [1.743, 5.409, 5.995], [5.978, 4.854, 8.437], [5.069, 4.233, 13.564], [0.517, 6.892, 7.802], [3.301, 1.838, 9.837], [3.065, 6.364, 11.579], [0.481, 6.482, 6.228], [0.49, 7.967, 5.442], [2.345, 2.781, 5.51], [3.814, 0.568, 5.65], [5.678, 8.841, 10.419], [1.653, 8.826, 9.372], [10.493, 4.445, 11.765], [2.765, 4.144, 6.365], [6.256, 7.944, 6.87], [7.889, 4.022, 10.324], [5.684, 7.565, 13.842], [8.501, 5.274, 8.107], [4.088, 1.926, 12.435], [6.557, 0.323, 5.532], [7.849, 10.387, 6.463], [6.558, 10.081, 10.939], [0.202, 9.668, 11.387], [1.267, 0.123, 5.338], [1.032, 3.021, 9.579], [5.297, 0.058, 7.821], [2.272, 2.344, 8.68], [1.971, 1.234, 7.551], [5.749, 4.013, 7.046], [7.004, 6.656, 6.251], [9.376, 8.713, 11.05], [9.963, 2.264, 22.227], [0.827, 10.293, 14.027], [2.607, 2.267, 16.36], [2.904, 6.48, 17.379], [9.887, 0.224, 18.551], [3.565, 4.013, 22.654], [2.123, 7.512, 21.132], [4.714, 5.761, 22.22], [1.375, 3.867, 15.96], [7.211, 7.628, 18.93], [8.51, 5.658, 17.538], [9.961, 5.764, 22.236], [5.963, 5.762, 20.635], [6.005, 0.511, 22.601], [0.277, 2.117, 18.65], [4.56, 3.465, 17.876], [8.814, 7.515, 22.662], [1.044, 9.318, 16.454], [8.817, 0.52, 22.662], [9.036, 8.349, 14.585], [8.814, 4.012, 22.657], [4.712, 9.259, 22.226], [0.968, 9.34, 18.497], [0.713, 9.257, 20.65], [7.224, 0.516, 19.059], [10.091, 5.886, 18.642], [4.473, 6.299, 18.413], [0.756, 4.015, 22.6], [3.326, 7.708, 15.919], [3.434, 6.309, 13.123], [2.05, 3.338, 18.738], [3.241, 9.26, 20.838], [9.838, 8.038, 18.511], [1.882, 0.651, 18.931], [2.134, 8.794, 14.693], [8.492, 2.265, 20.838], [0.757, 0.514, 22.6], [7.378, 7.514, 21.129], [7.298, 2.261, 16.885], [3.565, 7.512, 22.653], [9.964, 9.263, 22.237], [4.668, 5.796, 14.654], [8.491, 9.266, 20.851], [3.237, 5.762, 20.837], [7.16, 0.973, 15.365], [0.72, 2.263, 20.645], [5.946, 5.801, 16.223], [4.437, 1.042, 18.256], [0.711, 5.767, 20.648], [3.244, 2.261, 20.844], [6.006, 4.019, 22.6], [6.122, 2.162, 18.538], [3.566, 0.51, 22.657], [6.391, 5.893, 18.146], [0.906, 7.449, 14.033], [6.118, 10.227, 12.505], [8.865, 0.861, 14.352], [7.379, 0.515, 21.134], [1.972, 7.593, 18.88], [8.49, 5.765, 20.847], [6.005, 7.508, 22.596], [8.223, 9.344, 18.462], [7.376, 4.015, 21.128], [9.841, 9.922, 15.357], [4.712, 2.262, 22.233], [10.351, 2.773, 16.787], [5.966, 2.268, 20.65], [0.96, 5.504, 17.23], [0.755, 7.514, 22.61], [5.966, 9.258, 20.643], [2.127, 4.012, 21.128], [2.128, 0.511, 21.129], [8.187, 9.977, 16.6], [2.373, 4.944, 11.055], [5.404, 9.21, 13.795], [10.284, 0.957, 12.625], [3.72, 9.453, 13.697], [9.045, 1.812, 11.428], [3.324, 2.33, 17.918], [8.56, 3.704, 17.41], [7.005, 3.999, 18.929], [5.835, 1.951, 14.386], [9.816, 3.888, 19.031]]}, "structure_after_r2SCAN": {"cell_angstrom": [10.5, 10.5, 28.0], "elements": "Si O O O O O O Si O Si O O Si O Si Si O O O O O O O Si O Si Si Si O Si O O Si O Si O O O Si Si O O O O O O Si Si O O O O O O Si Si O O O O O Si Si O O O O Si O Si O Si Hf O O Hf O O Hf Hf Hf O O Hf O O Hf O O O O O O Hf Hf O O Hf O O O O O O O O Hf O O Hf O O Hf Hf O O Hf O O O O O O Hf O Hf O O O Hf O O O Hf Hf Hf Hf O O O O O Hf Hf O O V Mg O O V Mg O O O", "tags": "11101010101011101001100101010110001111101001011000011100110100110100000121111222111222112121221211121112111222122122121122212111121221212121222211111111111", "positions_angstrom": [[9.976, 4.482, 13.287], [2.737, 10.347, 11.351], [2.928, 5.022, 15.827], [4.388, 4.452, 6.223], [2.156, 7.639, 11.433], [7.135, 4.186, 6.156], [1.685, 2.309, 11.863], [8.097, 5.47, 6.531], [0.427, 3.572, 14.249], [2.338, 1.19, 5.967], [6.386, 0.918, 9.977], [5.652, 2.505, 7.6], [5.607, 7.367, 9.788], [6.991, 6.53, 10.039], [9.995, 7.437, 13.697], [0.326, 8.301, 8.592], [8.196, 9.771, 11.037], [5.387, 7.601, 8.201], [7.51, 8.94, 7.134], [8.45, 4.051, 13.022], [5.935, 9.719, 15.278], [2.685, 3.723, 7.935], [7.8, 0.941, 7.724], [1.312, 3.727, 11.0], [9.202, 10.196, 5.579], [8.061, 3.12, 11.704], [0.176, 9.542, 5.91], [5.359, 2.688, 13.122], [9.549, 5.746, 5.83], [3.02, 1.447, 11.358], [9.366, 7.621, 12.209], [5.148, 8.707, 5.939], [6.307, 1.23, 8.372], [0.181, 9.492, 7.524], [1.788, 9.11, 10.922], [6.566, 2.632, 12.072], [9.628, 8.113, 9.637], [4.373, 6.626, 10.518], [7.366, 5.134, 9.286], [5.132, 10.328, 6.195], [9.881, 5.885, 14.084], [1.743, 5.409, 5.995], [5.978, 4.854, 8.437], [5.067, 4.174, 13.652], [0.517, 6.892, 7.802], [3.327, 1.832, 9.8], [3.104, 6.292, 11.49], [0.481, 6.482, 6.228], [0.49, 7.967, 5.442], [2.345, 2.781, 5.51], [3.814, 0.568, 5.65], [5.783, 8.85, 10.397], [1.659, 8.863, 9.339], [10.65, 4.508, 11.8], [2.765, 4.144, 6.365], [6.256, 7.944, 6.87], [7.854, 4.027, 10.338], [5.536, 7.518, 13.79], [8.501, 5.274, 8.107], [4.154, 1.924, 12.343], [6.557, 0.323, 5.532], [7.849, 10.387, 6.463], [6.619, 10.106, 10.941], [0.292, 9.651, 11.446], [1.267, 0.123, 5.338], [1.021, 2.983, 9.572], [5.297, 0.058, 7.821], [2.272, 2.344, 8.68], [1.971, 1.234, 7.551], [5.749, 4.013, 7.046], [7.004, 6.656, 6.251], [9.428, 8.773, 11.092], [9.769, 2.311, 22.244], [0.809, 10.565, 14.176], [2.468, 2.146, 16.327], [2.725, 6.495, 17.358], [9.735, 0.236, 18.615], [3.371, 4.06, 22.671], [1.928, 7.559, 21.149], [4.519, 5.808, 22.237], [1.256, 3.801, 16.036], [7.029, 7.673, 18.944], [8.332, 5.701, 17.54], [9.767, 5.81, 22.253], [5.769, 5.809, 20.652], [5.811, 0.558, 22.618], [0.022, 2.173, 18.682], [4.254, 3.372, 18.027], [8.619, 7.562, 22.679], [0.973, 9.449, 16.536], [8.622, 0.567, 22.679], [9.193, 8.421, 14.687], [8.62, 4.059, 22.674], [4.518, 9.306, 22.243], [0.816, 9.36, 18.541], [0.518, 9.304, 20.667], [7.046, 0.553, 19.08], [9.911, 5.925, 18.629], [4.275, 6.261, 18.402], [0.562, 4.062, 22.617], [3.184, 7.747, 15.934], [3.368, 6.136, 13.046], [1.772, 3.286, 18.594], [3.046, 9.307, 20.855], [9.681, 8.065, 18.53], [1.752, 0.71, 18.94], [2.144, 9.069, 14.804], [8.298, 2.312, 20.855], [0.562, 0.56, 22.617], [7.184, 7.561, 21.146], [7.073, 2.27, 16.918], [3.37, 7.558, 22.67], [9.769, 9.31, 22.254], [4.528, 5.754, 14.645], [8.297, 9.313, 20.868], [3.043, 5.809, 20.854], [7.035, 0.942, 15.423], [0.525, 2.309, 20.662], [5.785, 5.789, 16.239], [4.297, 0.92, 18.197], [0.517, 5.813, 20.666], [3.049, 2.308, 20.861], [5.812, 4.065, 22.618], [5.892, 2.18, 18.556], [3.371, 0.557, 22.674], [6.212, 5.934, 18.155], [1.061, 7.804, 13.859], [6.152, 10.183, 12.511], [8.73, 0.952, 14.429], [7.185, 0.562, 21.151], [1.804, 7.614, 18.893], [8.296, 5.812, 20.864], [5.81, 7.555, 22.613], [8.06, 9.384, 18.497], [7.182, 4.062, 21.146], [9.793, 10.094, 15.441], [4.517, 2.309, 22.25], [10.134, 2.754, 16.79], [5.771, 2.315, 20.667], [0.796, 5.494, 17.254], [0.561, 7.561, 22.627], [5.772, 9.305, 20.66], [1.933, 4.058, 21.145], [1.934, 0.558, 21.146], [8.104, 10.015, 16.64], [2.469, 4.877, 10.894], [5.384, 9.177, 13.779], [10.424, 1.155, 12.737], [3.722, 9.573, 13.732], [9.172, 2.003, 11.586], [3.086, 2.141, 17.926], [8.328, 3.744, 17.386], [6.778, 4.035, 18.92], [5.645, 1.824, 14.439], [9.576, 3.928, 19.038]]}, "run_times": ["melt and quench of 2 cells with the learned potential PET-MAD, 64 runs (155 atoms): 1,816 to 5,618 s each on 4 vCPUs (AMD EPYC, Intel Xeon).", "r²SCAN relaxation, 128 runs (155 atoms): 90 to 798 s each on 16 vCPUs (AMD EPYC, Intel Xeon).", "HSE06 single point, 4 runs (155 atoms): 434 to 780 s each on 16 vCPUs (AMD EPYC)."]}